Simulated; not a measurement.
{"reaction": "AuCl(PMe3) → AuCl + PMe3", "what": "Loss of PMe3 from chloro(trimethylphosphine)gold as a neutral molecule, in the gas", "ligands": {"PMe3": "trimethylphosphine"}, "about": "Each species is calculated as one uncharged molecule in vacuum, in its lowest form found, whatever its form in a real solid, liquid or vapour. Molecules are chosen to fill series, and some have never been made.", "series": ["Loss of PMe3 from MCl(PMe3) as a neutral molecule, in the gas", "Loss of L from AuClL as a neutral molecule, in the gas"], "method": {"program": "Our DFT code, in Gaussian basis sets, with all electrons and scalar relativity (X2C).", "structures": "Shapes, conformers and spins were searched with the learned potential OrbMol-v2. The lowest few of each spin were then relaxed in PBE0-D3(BJ), which also gave the harmonic vibrations. That used x2c-TZVPPall on C and H, and the energies' basis on other atoms.", "energies": "Single points on those structures, each with a search for lower electronic states, in x2c-TZVPPall (quadruple zeta from K on) with added diffuse functions, and with no counterpoise correction. Open shells are unrestricted, and so is a singlet where that lowers it. Each species has the spin that is lowest in ωB97M-V, which is the main method. ωB97M(2) is a double hybrid. Its second-order term can fail badly for a partly filled d shell, above all in the first row.", "CCSD(T)": "On restricted Hartree–Fock orbitals, in x2c-TZVPPall, plus MP2's change on going to x2c-QZVPPall with added diffuse functions. Hf to Hg instead have cc-pwCVTZ-PP and cc-pwCVQZ-PP, with core potentials. The valence is correlated, with any shells just under it, and the rest is frozen. It isn't extrapolated to a complete basis.", "ωB97M-V in PySCF": "A repeat in a second code, PySCF, on the same structures, in def2-TZVPPD, which has core potentials beyond Kr and otherwise no relativity.", "thermal_terms": "An ideal gas at 1 bar, of rigid rotors with PBE0-D3(BJ)'s unscaled harmonic vibrations. The entropy of modes under about 100 cm⁻¹ is damped by Grimme's formula. Only one conformer counts, so entropies and free energies of floppy molecules are rough. All the methods share these terms, and the spin–orbit shift.", "charges_and_bond_orders": "Intrinsic charges and spin populations come from our DFT code's own form of intrinsic atomic orbitals, and bond orders are Wiberg–Mayer indices in similar orbitals.", "spin_orbit_coupling": "Its shift is that of self-consistent two-component PBE0, in a triple-zeta basis with spin–orbit core potentials on heavy atoms. A light degenerate radical has its first-order lowering instead, and a free F, Cl or Br atom has its hydride's shift plus that lowering (an atom's from our DFT code's built-in PBE atom)."}, "check_against_measurements": "On 25 measured binding enthalpies of neutral ligands (mostly CO on transition metals, and amines and ethers on group 13), ωB97M-V is off by a mean of 13 kJ/mol (12%), and misses the marks that were set beforehand. Its changes between like molecules are 52% off, and 23 of the 27 clear ones have the right sign. The other methods' mean errors are PBE0-D3(BJ) 14% (a miss), r²SCAN-D4 17% (a miss), ωB97M(2) 27% (a miss), CCSD(T) 9.9% on 18. CCSD(T)'s leaves out 2 cases with a free Cu atom or opposed spins, withheld by a rule made after this check showed that such values can be far off.", "check_of_the_search": "Of 139 random reactions that were searched again, with 2.5 times the effort and other random starts, 0 of 263 species and 2 of 32 saddles came out over 4 kJ/mol lower. The largest fall in a barrier was 41 kJ/mol (13%). The reaction enthalpies moved by a mean of 0.1 kJ/mol (0.04%). That leaves out 1 whose repeat hadn't ended.", "products_less_reactants": {"enthalpy_at_298_K_kJ_per_mol": {"ωB97M-V": 281.0, "PBE0-D3(BJ)": 300.0, "r²SCAN-D4": 315.7, "ωB97M(2)": 298.4, "CCSD(T)": 294.6, "ωB97M-V in PySCF": 275.8}, "agreement": "The 6 values agree on its sign. They span 40 kJ/mol, or 14% of ωB97M-V's.", "its_parts_kJ_per_mol": {"ωB97M-V electronic energy": 284.1, "spin–orbit shift": 3.7, "PBE0-D3(BJ) zero-point energy": -7.1, "heating to 298 K": 0.3}, "PBE0-D3(BJ)_entropy_at_298_K_J_per_mol_K": 158, "ωB97M-V_Gibbs_energy_at_1_bar_kJ_per_mol": {"298 K": 234, "500 K": 201, "700 K": 168}, "D3(BJ)_dispersion's_part_of_PBE0's_value_kJ_per_mol": 13.6}, "the_broken_bond_in_PBE0-D3(BJ)": {"ligand": "PMe3", "distances_Å": {"Au–P": 2.222}, "bond_order": 0.64, "relaxed_force_constant_N_per_m": 239, "ligand's_intrinsic_charge_e": 0.34, "ligand's_Bader_charge_e": 0.49, "electronic_energy_to_part_the_unrelaxed_fragments_kJ_per_mol": 313, "their_relaxation_afterwards_kJ_per_mol": {"the rest": -2, "the ligand": -9}}, "ceilings_on_the_rate": {"method": "A rough ceiling, as no path was searched: the equilibrium constant, times the rate at which the two products would rejoin if every collision of hard spheres 5 Å across did so, and at most kT/h. A barrier to rejoining, a change of spin or the need to line up makes the real rate lower, perhaps by powers of ten. It's the forward rate alone, in the high-pressure limit, so a small molecule at a reactor's pressure can be far slower, and a surface far faster. The rates aren't checked against measurements, and an error of 10 kJ/mol changes one 8-fold at 300 °C. The methods share their entropies, whose error can be tenfold too, and isn't in the spread.", "200 °C": {"log10_of_the_rate_per_s": {"ωB97M-V": -12.9, "PBE0-D3(BJ)": -15.0, "r²SCAN-D4": -16.8, "ωB97M(2)": -14.9, "CCSD(T)": -14.4}, "spread_across_methods_in_powers_of_ten": 3.8, "in_ωB97M-V": {"set_by": "the products' parting", "ΔH_kJ_per_mol": 279, "log10_of_the_prefactor_of_exp(−ΔH/RT)_per_s": 17.9}}, "300 °C": {"log10_of_the_rate_per_s": {"ωB97M-V": -7.5, "PBE0-D3(BJ)": -9.3, "r²SCAN-D4": -10.7, "ωB97M(2)": -9.1, "CCSD(T)": -8.8}, "spread_across_methods_in_powers_of_ten": 3.2, "in_ωB97M-V": {"set_by": "the products' parting", "ΔH_kJ_per_mol": 278, "log10_of_the_prefactor_of_exp(−ΔH/RT)_per_s": 17.8}}, "400 °C": {"log10_of_the_rate_per_s": {"ωB97M-V": -3.7, "PBE0-D3(BJ)": -5.2, "r²SCAN-D4": -6.4, "ωB97M(2)": -5.1, "CCSD(T)": -4.8}, "spread_across_methods_in_powers_of_ten": 2.7, "in_ωB97M-V": {"set_by": "the products' parting", "ΔH_kJ_per_mol": 277, "log10_of_the_prefactor_of_exp(−ΔH/RT)_per_s": 17.8}}}, "species": [{"species": "AuCl(PMe3)", "name": "chloro(trimethylphosphine)gold", "formula": "C3H9AuClP", "spin": "singlet", "starts_relaxed": {"by the learned potential": 40, "by DFT, until clearly higher": 1}, "in_PBE0-D3(BJ)": {"bonds_to_the_centre": [{"ligand": "Cl", "count": 1, "distances_Å": {"Au–Cl": 2.263}, "bond_order": 0.48, "relaxed_force_constant_N_per_m": 224, "ligand's_intrinsic_charge_e": -0.63}, {"ligand": "PMe3", "count": 1, "distances_Å": {"Au–P": 2.222}, "bond_order": 0.64, "relaxed_force_constant_N_per_m": 239, "ligand's_intrinsic_charge_e": 0.34}], "angles_degrees": {"Cl–Au–P": [180]}, "centre's_charge_e": {"intrinsic": 0.29, "Bader": 0.06}, "dipole_moment_D": 9.11, "highest_filled_level_eV": -7.03, "orbital_gap_eV": 6.41, "zero_point_energy_kJ_per_mol": 304.8, "entropy_at_298_K_J_per_mol_K": 409, "strongest_harmonic_infrared_bands_[cm⁻¹,km/mol]": [[352, 59], [962, 51], [978, 152], [1315, 35], [1457, 25]], "atoms_Å": "Au 0.000 0.000 0.000; Cl -1.480 1.634 -0.510; C 3.017 -1.012 1.212; P 1.456 -1.602 0.498; C 1.985 -2.612 -0.915; C 0.865 -2.824 1.703; H 3.501 -0.332 0.511; H 3.685 -1.847 1.431; H 2.808 -0.463 2.131; H 1.114 -3.091 -1.362; H 2.699 -3.376 -0.602; H 2.444 -1.970 -1.666; H -0.032 -3.308 1.316; H 0.606 -2.318 2.632; H 1.630 -3.579 1.899"}}, {"species": "AuCl", "name": "gold monochloride", "formula": "AuCl", "spin": "singlet", "spins_tried": ["singlet", "triplet"], "starts_relaxed": {"by the learned potential": 14, "by DFT, until clearly higher": 2}, "in_PBE0-D3(BJ)": {"bonds_to_the_centre": [{"ligand": "Cl", "count": 1, "distances_Å": {"Au–Cl": 2.212}, "bond_order": 0.87, "relaxed_force_constant_N_per_m": 243, "ligand's_intrinsic_charge_e": -0.42}], "centre's_charge_e": {"intrinsic": 0.42, "Bader": 0.36}, "dipole_moment_D": 3.75, "highest_filled_level_eV": -8.01, "orbital_gap_eV": 4.24, "zero_point_energy_kJ_per_mol": 2.2, "entropy_at_298_K_J_per_mol_K": 252, "strongest_harmonic_infrared_bands_[cm⁻¹,km/mol]": [[371, 10]], "atoms_Å": "Au 0.000 0.000 0.000; Cl 0.393 0.899 1.983"}}, {"species": "PMe3", "name": "trimethylphosphine", "formula": "C3H9P", "smiles": "CP(C)C", "spin": "singlet"}], "run_times": ["search over shapes, conformers and spins, with the learned potential OrbMol-v2, 3 runs (2 to 15 atoms): 10 to 75 s each on 4 vCPUs (AMD EPYC).", "PBE0-D3(BJ) relaxations and vibrations, in our DFT code (15 atoms): 254 s on 8 vCPUs (AMD EPYC).", "single points in four functionals, with PBE0's charges and bond orders, in our DFT code (15 atoms): 122 s on 8 vCPUs (AMD EPYC).", "PBE0-D3(BJ) relaxations and vibrations, in our DFT code, 2 runs (2 to 13 atoms): 23 to 69 s each on 4 vCPUs (AMD EPYC).", "single points in four functionals, with PBE0's charges and bond orders, in our DFT code, 2 runs (2 to 13 atoms): 54 to 56 s each on 4 vCPUs (AMD EPYC).", "PBE0 single points without and with spin–orbit coupling, in our DFT code (15 atoms): 15 s on 8 vCPUs (AMD EPYC).", "CCSD(T) in a triple-zeta basis, and MP2 in a quadruple-zeta one, in our DFT code, 2 runs (13 to 15 atoms): 18 to 319 s each on 16 vCPUs (AMD EPYC).", "PBE0 single points without and with spin–orbit coupling, in our DFT code, 2 runs (2 to 13 atoms): 5 s each on 4 vCPUs (AMD EPYC).", "CCSD(T) in a triple-zeta basis, and MP2 in a quadruple-zeta one, in our DFT code (2 atoms): 7 s on 8 vCPUs (AMD EPYC).", "PBE0-D3(BJ) single points of the two unrelaxed fragments, in our DFT code (2 atoms): 14 s on 4 vCPUs (AMD EPYC)."]}